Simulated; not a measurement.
{"film": "amorphous Sn–Zn oxide (Sn:Zn = 1:1)", "defect": "an oxygen vacancy", "series": "Oxygen vacancies in amorphous Sn–Zn oxide (Sn:Zn = 1:1), from site to site", "method": "Plane-wave PAW DFT in our DFT code, at the one k-point (¼, ¼, ¼) and at the film's own fixed lattice. r²SCAN found the structures, with the middle of a smooth cutoff at 330 eV in the searches and then at 540 eV. HSE06, DD-PBE0 and HISS are single points at those structures, at 510 eV. DD-PBE0 has 1/ε∞ = 0.263 of exact exchange, by the film's calculated ε∞, and HISS is a double range-separated hybrid. An even number of electrons was relaxed without spin, and then tested for a lower magnetic state in r²SCAN, but in the hybrids only at saddles with a narrow gap. \"HSE06, relaxed\" is no single point, but has each structure converged again in HSE06. At each charge DFT relaxed starting structures about the site, and for a full shell that stayed there a learned potential proposed more. The lowest form at the site was taken, which needn't be the lowest in the cell. Where hops were searched, it then settled, step by step, into any lower minimum that it reaches with its electrons kept, either over less than 0.2 eV or, if that minimum is no hop away, by a way no higher than its lowest hop. Values are for the settled form unless they say otherwise. A vacancy lies at that O site of the perfect film which is left over when all O are matched to those by the least movement, so it can move while trapped electrons stay on some of the same metals. An ionised one often settles at another site, and its main level then includes that move. Annealing, which wasn't done, would let an ionised one find lower sites and the glass close up further about it, and so raise its levels. Where no other start held two electrons, some moved metals or an O by 1 to 3 Å to make room for them, and how fast such a form arises is unknown. A formation energy has the Fermi level at the conduction edge, counts O from ½O₂ and H from ½H₂ at rest, and has Kumagai and Oba's correction for a charge's images. A level (q/q′) is the Fermi level at which those charges tie. Levels are counted from the same method's conduction edge in the perfect cell, with its atoms at rest, so a negative one is in the gap and a positive one in the band. That edge is at Γ, from a 2×2×2 mesh. Electrons that spread over more than a quarter of the atoms are the band's, and give no value. Atoms' shares and charges, lengths and harmonic wavenumbers are r²SCAN's. A free energy adds the ideal gas and three modes for each atom that comes or goes, and no other change in the film's vibrations or edges. To see whether the glass itself had relaxed, each full shell's form was undone, with any missing O put back in the best of up to 25 holes. A form one hop away wasn't, and may include such a gain. It's the end of one of the lowest few hops, and others may end lower. A metal counts as bonded to O and to H within 2.6 and 2.35 Å for Sn and 2.5 and 2.25 Å for Zn. A bond to O is broken or made if it passes that by 0.15 Å on both sides. Coordinates are in Å from the O, the vacant site, the H or the middle of two H.", "film's_making": "The film is modelled by 6 cubic and periodic cells of 155 atoms, with no surface and no hydrogen of their own. They're fully oxidised (Sn at +4, Zn at +2), so no cation dopes them, and they have no carriers. A learned potential cooled each from a melt, at 30 K/ps from 1,900 to 700 K, at no pressure. Its cations began mixed at random, and cells so small can't show whether they would separate. r²SCAN relaxed the cells to zero pressure, though a cube keeps a shear stress, mostly of 1 to 2 GPa, and aged them: it put a vacancy (neutral, and +2) or a proton at each O, or a hydride beside each metal atom, relaxed, undid that and relaxed again, and kept forms that were over 0.04 eV lower with no O–O or metal–metal bond. A wider search can still find lower ones. A sputtered or ALD film isn't made so, and its structure may differ.", "known_errors": "A random sample of defects was repeated, across some tens of amorphous oxides of In or Sn with various other cations. At the same structures, 34 r²SCAN levels differed in VASP by 0.03 eV, and 70 formation energies by 0.05 (root mean squares; 2 and 4% of the gap). From each method's conduction edge, 136 levels lay on average 0.53 eV higher in r²SCAN than in the RPA with G₀W₀'s edge, and 0.38 higher in HSE06 (20 and 14% of G₀W₀'s gap). DD-PBE0's and HISS's differed from the RPA's by 2 and 4% of it (root mean squares), though their gaps are 19 and 23% wider. None of those was a one-electron level, or that of a hydroxyl's own search. The following tests are of the same methods in amorphous In–Ga–Zn oxides, and not in this film. At 34 sites r²SCAN's search was repeated with twice the effort and another seed. Of their 60 forms, 49 kept their energy within 0.05 eV. Seven came out lower, by up to 0.4 eV (about 30% of r²SCAN's gap), and four higher, by up to 0.75. Forms in five compositions were relaxed again in cells eight times as large, in r²SCAN at the lower cutoff and with no new search. Some bare vacancies then gave their electrons to the band, and fell by 0.4 to 1.5 eV (30% of r²SCAN's gap or more), so the small cell can hold forms that a film wouldn't. They were all three neutral ones whose filled level lay within 0.3 eV of the conduction edge, three of 13 from there to 0.7, and seven of nine at +1 within 0.6, but none of 13 deeper forms. With electrons kept at the defect, 39 levels moved by 0.05 eV (root mean square; 4% of that gap), and 81 formation energies by 0.06, but 20 others, in which more than five atoms move over 0.5 Å, by 0.18 (15%). Where the ionised vacancy barely stays at its site, how far it settles depends on the search. ", "lab_check": "Nothing that this method gives for defects in this film has been checked against measurements. Against six measured amorphous oxides with Sn or Mg, HSE06's gaps were on average 31% too narrow, and HISS's and DD-PBE0's 12 and 15% off (root mean squares). What follows is of the same method in oxides of In, Ga and Zn alone. We found no measured thermodynamic level or formation energy of this defect in an amorphous film, so those and their trends with composition are unchecked. In crystalline ZnO, each method makes the vacancy deep, with no stable +1 charge, as is observed. Its filled level's depth there was 32% (1.0 eV) less than its absorption peak's energy in HSE06, which misses our bar of 0.8 eV, and 9 to 11% less in DD-PBE0 and HISS. With no bar set, 53 neutral vacancies' filled levels in amorphous InGaZnO₄ were compared with the mean optical depths of states in two sorts of transistor, which were put down to vacancies only by comparison with DFT. On average HSE06's were 17 and 31% too shallow, DD-PBE0's 36 and 13% too deep, and HISS's within 15%. HSE06's gap of amorphous InGaZnO₄ is 21% under measured ones, and DD-PBE0's and HISS's are 8 to 9% over.", "cell": {"atoms": "Sn31 Zn31 O93", "side_Å": 12.39, "film's_density_g/cm³": 6.2}, "site": "cell 6, site 91 (Sn3), an O that was chosen at random, apart from its cell's others", "that_O_in_the_perfect_film": {"its_metals_(and_how_many_O_each_has)": "Sn at 2.04 Å (6 O), Sn at 2.07 Å (6 O), Sn at 2.23 Å (6 O)", "Bader_charge_e": -1.29, "electron's_potential_energy_over_the_mean_at_O_eV": -0.25, "atoms_within_3.5_Å_xyz": "O 0.00 0.00 0.00; Sn 1.01 1.17 -1.33; Sn -1.90 0.73 0.37; Sn 1.02 -1.96 0.33; O 0.49 -2.04 -1.64; O -0.98 2.28 1.26; O -1.02 2.17 -1.41; O 2.63 -0.86 0.84; O -2.19 -0.89 1.66; O 0.52 -1.70 2.31; Zn 0.60 1.99 2.24; O 1.77 2.54 -0.09; O -2.81 0.33 -1.42; O 0.18 0.61 -3.11; O 2.70 0.08 -1.76; O -0.62 -3.28 0.54"}, "cell's_gap_eV": {"r²SCAN": 1.15, "HSE06": 2.26, "DD-PBE0": 3.09, "HISS": 3.25, "HSE06, relaxed": 2.33}, "calculated_static_permittivity_in_the_correction": 13.5, "charges": [{"charge": "+2", "starting_structures": "29, of which 10 went to another place or bonding", "has_settled_at_another_O_site": {"its_metals_(and_how_many_O_each_has)": "Zn at 2.00 Å (4 O), Sn at 2.05 Å (6 O), Zn at 2.10 Å (5 O), Sn at 2.36 Å (5 O)", "Bader_charge_e": -1.3, "electron's_potential_energy_over_the_mean_at_O_eV": 0.26}, "from_the_chosen_site_Å": 3.22, "film's_change": {"furthest_move": "O by 2.93 Å", "move_over_0.5_Å": "11 O, 3 Zn and 1 Sn", "bonds_broken": "3 Sn–O and 6 Zn–O", "bonds_made": "4 Sn–O and 5 Zn–O"}, "atoms_within_3.5_Å_xyz": "O -0.25 -0.56 1.43; O -0.42 1.59 -1.03; Sn -1.65 0.93 0.48; Sn 1.78 -1.00 1.41; O 1.77 -1.69 -0.43; Zn 1.31 2.10 -0.34; Zn 0.53 -1.64 -1.87; O 2.01 1.04 1.16; O -2.60 0.41 -1.26; O -0.85 2.28 1.70; O -2.28 -2.06 0.11; Sn -1.65 -1.94 2.03; O -2.75 -0.05 1.89; O -1.28 -1.74 -2.61; Zn 0.89 1.66 2.89", "formation_energy_eV": {"r²SCAN": 1.77, "HSE06": 1.98, "DD-PBE0": 2.73, "HISS": 3.18, "HSE06, relaxed": 2.09}, "of_which_the_images'_correction_in_r²SCAN_eV": 0.37, "formation_energy_at_the_chosen_site,_before_it_settles_eV": {"r²SCAN": 3.53, "HSE06": 3.77, "DD-PBE0": 4.51, "HISS": 4.93}}, {"charge": "+1", "starting_structures": "6, of which 4 gave electrons to the conduction band", "trapped_electrons": {"of_the_highest_filled_level": "Sn with 5 O has 22% (and gains 0.43 e), Sn with 5 O has 9% (and gains 0.18 e)", "closest_of_those_metals": "Sn–Sn at 3.51 Å, against 3.40 in the perfect film"}, "film's_change": {"furthest_move": "O by 0.83 Å", "move_over_0.5_Å": "4 O, 2 Sn and 1 Zn", "bonds_broken": "3 Sn–O and 2 Zn–O", "bonds_made": "2 Sn–O and 2 Zn–O"}, "trapped_electrons'_Kohn–Sham_level_eV": {"r²SCAN": -0.53, "HSE06": -1.02, "DD-PBE0": -1.76, "HISS": -1.55, "HSE06, relaxed": -1.13}, "formation_energy_eV": {"r²SCAN": 3.69, "HSE06": 3.81, "DD-PBE0": 4.22, "HISS": 4.8, "HSE06, relaxed": 3.86}, "of_which_the_images'_correction_in_r²SCAN_eV": 0.09}, {"charge": "0", "starting_structures": "37, of which 2 gave electrons to the conduction band", "trapped_electrons": {"of_the_highest_filled_level": "Sn with 4 O has 17% (and gains 0.64 e), Sn with 5 O has 13% (and gains 0.46 e)", "closest_of_those_metals": "Sn–Sn at 3.02 Å, against 3.40 in the perfect film"}, "film's_change": {"furthest_move": "O by 1.29 Å", "move_over_0.5_Å": "7 O, 3 Zn and 2 Sn", "bonds_broken": "5 Sn–O and 3 Zn–O", "bonds_made": "3 Sn–O and 5 Zn–O"}, "atoms_within_3.5_Å_xyz": "Sn 0.83 0.67 -1.14; O 0.27 -1.46 -1.06; Sn -1.89 0.83 0.16; O -2.03 -0.88 1.58; Sn 1.36 -2.39 0.37; O -0.99 2.33 1.20; O 0.64 -1.83 2.17; O 2.72 -0.91 0.66; O 1.78 2.40 -0.41; O 0.03 0.71 -3.02; Zn 0.12 1.73 2.60; O -1.57 2.37 -1.48; O -2.89 0.22 -1.55; O 2.53 0.32 -2.11", "trapped_electrons'_Kohn–Sham_level_eV": {"r²SCAN": -0.74, "HSE06": -1.34, "DD-PBE0": -2.09, "HISS": -1.89, "HSE06, relaxed": -1.47}, "formation_energy_eV": {"r²SCAN": 3.27, "HSE06": 3.18, "DD-PBE0": 3.24, "HISS": 3.8, "HSE06, relaxed": 3.16}}], "level_(+2/0)_from_the_conduction_edge_eV": {"r²SCAN": 0.75, "HSE06": 0.6, "DD-PBE0": 0.25, "HISS": 0.31, "HSE06, relaxed": 0.54}, "stable_charge_at_the_conduction_edge,_before_any_hop": {"r²SCAN": "+2", "HSE06": "+2", "DD-PBE0": "+2", "HISS": "+2", "HSE06, relaxed": "+2"}, "those_methods_agree_on_it": true, "levels_with_every_charge_at_the_chosen_site_eV": {"(+2/0)": {"r²SCAN": -0.13, "HSE06": -0.29, "DD-PBE0": -0.64, "HISS": -0.56}, "(+2/+1)": {"r²SCAN": 0.16, "HSE06": 0.04, "DD-PBE0": -0.29, "HISS": -0.13}, "(+1/0)": {"r²SCAN": -0.41, "HSE06": -0.63, "DD-PBE0": -0.98, "HISS": -1.0, "HSE06, relaxed": -0.7}}, "correlation_energy_U_there,_the_second_electron's_level_less_the_first's_eV": {"r²SCAN": -0.57, "HSE06": -0.67, "DD-PBE0": -0.69, "HISS": -0.86}, "notes": ["At charge +1, in r²SCAN, the highest filled level lies over the conduction edge or within 0.6 eV of it, so in a larger cell the band may take its electrons.", "At charge 0, r²SCAN's search found a way under 0.2 eV high on which it gives electrons to the conduction band.", "At charge 0, the film doesn't go back once the defect is undone, but in r²SCAN stays 0.47 eV over where it began."], "note_on_the_runs": "A run of rough relaxations has up to four, with the time of all and the steps of the longest.", "run_times": ["rough r²SCAN relaxations of a search, in our DFT code, 53 runs (154 to 155 atoms): 60 to 2,591 s each on 4 vCPUs (AMD EPYC, Intel Xeon).", "relaxations with a learned potential, and not DFT, 2 runs (154 atoms): 6 to 8 s each on one shared H100.", "r²SCAN relaxation and single point, in our DFT code, 6 runs (154 to 155 atoms): 149 to 649 s each on 8 vCPUs (AMD EPYC, Intel Xeon).", "single points in HSE06, DD-PBE0, HISS, with the search for lower states, in our DFT code, 5 runs (154 to 155 atoms): 45 to 129 s each on one H100.", "HSE06 relaxation and single point, in our DFT code, 5 runs (154 to 155 atoms): 21 to 68 s each on one H100.", "the molecule O₂ in each method, in our DFT code (2 atoms): 215 s on 8 vCPUs (AMD EPYC).", "r²SCAN force constants by finite differences, in our DFT code (155 atoms): 158 s on 8 vCPUs (AMD EPYC).", "single points in r²SCAN, HSE06, DD-PBE0, HISS, with the search for lower states, in our DFT code (155 atoms): 110 s on one H100.", "single points in HSE06, with the search for lower states, in our DFT code (155 atoms): 39 s on one H100."]}